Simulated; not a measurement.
{"subject": "a clean grain boundary", "material": "Al (fcc)", "boundary": "Σ53 (950)[001] symmetric tilt boundary", "method": "Plane-wave PAW DFT in our DFT code, at 0 K, without vibrations or spin–orbit coupling. The cell is a periodic bicrystal of 172 atoms, with two equivalent boundaries about 17 Å apart. r²SCAN relaxed its atoms (to 0.01 eV/Å, from a shaken start in place of the program's test for saddles) and its third vector, with the other two held at r²SCAN's bulk lattice. The boundary's energy is the bicrystal's excess over the perfect crystal, on the same k-points in the plane. The work of separation is the energy to part one boundary into two faces in the same repeat, so it has no plastic work and no larger reconstruction. The faces are as the cut leaves them, and may keep part of the boundary. r²SCAN relaxed the faces on a coarser mesh, and their energy is on the bicrystal's. The values in PBEsol and RPBE are single points on r²SCAN's structures, scaled evenly to each method's own bulk volume. The bicrystal's mesh has 56 k-points, a Gaussian smearing of 0.15 eV is extrapolated to none, and the smooth cutoff's middle is 450 eV in r²SCAN, 450 eV in PBEsol and 450 eV in RPBE. The search for lower electronic states was on for these energies.", "search": "Potentials only proposed the structures. 1,729 trials, many with annealing, varied the grains' slide and the boundary's number of atoms, in one coincidence cell alone. Most ran on the learned potential NEP89, and the learned potential PET-MAD ranked the best. The first two searches, which were independent, ended on the same energy. r²SCAN relaxed 3 candidates, and this is the lowest that ended soundly, or the simplest within 0.003 J/m² plus 0.7% of it. The cut is the weakest that the potential found among 92 flat and wavy ones, with the two weakest compared in r²SCAN.", "lab_check": "This sort missed its lab check, of clean boundaries in metals. The median of three of our higher-energy boundaries stood for a polycrystal. The energies were measured hot, and ours are at 0 K. Works of separation are unchecked.", "our_tests": "These are of samples from all our crystals. Of 62 boundaries searched again, about three times as long and from other seeds, 4 fell by 3 to 5% in energy and no other by over 1%. In 30, grains 1.7 times as thick changed the energy by 1.3% on average (at most 6.5%), and the excess volume by 0.03 Å (10% of its mean). Relaxing 13 again, with no symmetry and the program's own tolerances and test for saddles, left 12 within 0.5%, while one grain of the other transformed. On six, VASP's r²SCAN was within 3% of our DFT code's in the work of separation, and in the energy within 4%, or 0.003 J/m² for a twin of 0.02.", "geometry": {"relation": "The upper grain is the lower one turned by 180° about the boundary's normal.", "disorientation_deg": 31.9, "lower_grain's_directions": {"x": "[001]", "y": "[5-90]"}, "r²SCAN_lattice_constants_A": [3.995, 3.995, 3.995], "in_series": ["symmetric tilt about [001], at 58.1° (the tilt angle, which is 0° on (100))"]}, "boundary_energy_J_m2": {"r²SCAN": 0.676, "PBEsol": 0.584, "RPBE": 0.513}, "work_of_separation_J_m2": {"r²SCAN": 1.64, "PBEsol": 1.8, "RPBE": 1.36}, "agreement": "The methods agree on the sign of the boundary's energy, and span 24% of r²SCAN's value. The methods agree on the sign of the work of separation, and span 27% of r²SCAN's value.", "r²SCAN_plain_faces": {"about": "r²SCAN relaxed the perfect crystal's slab, 14 Å thick or more and in its smallest repeat, at the flat cut on this plane that the potential found weakest. Where the grains' planes differ, it's the mean of their two slabs. The work to those faces is the work of that cleaving less the boundary's energy.", "work_of_cleaving_the_perfect_crystal_J_m2": 2.31, "work_of_separation_to_those_faces_J_m2": 1.64}, "r²SCAN_form": {"about": "A bond joins atoms within 3.41 Å. An atom is disturbed if its nearest shells, of twelve or more atoms, lie, as a root mean square, over a tenth of the shortest bond from their places in either grain. A hole's radius is the distance from its middle to the nearest nucleus. Counts are for one boundary.", "excess_volume_A3_per_A2": 0.49, "repeat_in_coincidence_cells": 1, "repeat's_area_A2": 82.1, "the_boundary's_plane_is": "a glide plane", "disturbed_atoms_per_nm2": 29.2, "net_bonds_missing_per_nm2": 14.6, "bonds_cut_in_separation_per_nm2": 41.4, "shortest_distances_A": {"bicrystal": {"Al–Al": 2.54}, "bulk": {"Al–Al": 2.82}}, "roomiest_hole's_radius_A": {"bicrystal": 2.36, "bulk": 2.0}}, "r²SCAN_sites": {"about": "The 12 most disturbed of the boundary's unlike sites, and then the bulk's.", "columns": ["element", "height_over_the_boundary_A", "in_each_repeat", "bonds", "shortest_bond_A", "mean_bond_A", "voronoi_volume_A3"], "rows": [["Al", 0.68, 2, 12, 2.8, 2.97, 19.0], ["Al", 0.64, 2, 13, 2.84, 3.02, 19.3], ["Al", 0.57, 2, 10, 2.54, 2.77, 16.1], ["Al", 0.62, 2, 10, 2.57, 2.8, 16.9], ["Al", 1.94, 2, 10, 2.57, 2.81, 17.3], ["Al", 1.94, 2, 10, 2.54, 2.75, 16.3], ["Al", 0.76, 2, 11, 2.74, 2.83, 17.0], ["Al", 1.38, 2, 11, 2.74, 2.87, 17.9], ["Al", 1.24, 2, 11, 2.76, 2.87, 17.8], ["Al", 2.69, 2, 11, 2.73, 2.86, 17.6], ["Al", 2.66, 2, 11, 2.74, 2.83, 17.1], ["Al", 2.03, 2, 12, 2.7, 2.86, 16.4], ["Al", "bulk", null, 12, 2.82, 2.82, 15.9]]}, "r²SCAN_other_forms": [{"repeat_in_coincidence_cells": 1, "boundary_energy_J_m2": 0.681, "excess_volume_A3_per_A2": 0.47}, {"repeat_in_coincidence_cells": 1, "boundary_energy_J_m2": 0.683, "excess_volume_A3_per_A2": 0.49}], "r²SCAN_structure": {"about": "The relaxed bicrystal, in Cartesian Å. One boundary lies at z = 17.18, and the other at about 0.", "cell": [[3.995, 0.0, 0.0], [0.0, 20.564, 0.0], [0.0, 0.0, 34.355]], "atoms": ["Al 2.00 19.97 0.57", "Al 0.00 15.46 0.62", "Al 2.00 2.39 0.64", "Al 0.00 6.81 0.68", "Al 2.00 11.02 0.76", "Al 0.00 18.18 1.24", "Al 2.00 13.70 1.38", "Al 2.00 4.91 1.94", "Al 0.00 9.30 1.94", "Al 0.00 0.48 2.03", "Al 2.00 16.46 2.23", "Al 0.00 12.04 2.46", "Al 2.00 7.57 2.66", "Al 0.00 3.13 2.69", "Al 2.00 19.19 3.08", "Al 0.00 14.71 3.25", "Al 2.00 10.29 3.52", "Al 0.00 5.84 3.60", "Al 2.00 1.40 3.73", "Al 0.00 17.45 3.99", "Al 2.00 13.00 4.21", "Al 0.00 8.52 4.52", "Al 2.00 4.08 4.58", "Al 0.00 20.20 4.76", "Al 2.00 15.71 4.97", "Al 0.00 11.27 5.23", "Al 2.00 6.79 5.40", "Al 0.00 2.35 5.50", "Al 2.00 18.43 5.76", "Al 0.00 13.97 5.98", "Al 2.00 9.51 6.22", "Al 0.00 5.05 6.33", "Al 2.00 0.60 6.49", "Al 0.00 16.68 6.73", "Al 2.00 12.23 6.96", "Al 0.00 7.75 7.18", "Al 2.00 3.31 7.29", "Al 0.00 19.41 7.48", "Al 2.00 14.94 7.72", "Al 0.00 10.47 7.96", "Al 2.00 6.01 8.12", "Al 0.00 1.56 8.24", "Al 2.00 17.65 8.47", "Al 0.00 13.19 8.71", "Al 2.00 8.72 8.94", "Al 0.00 4.27 9.06", "Al 2.00 20.37 9.22", "Al 0.00 15.91 9.46", "Al 2.00 11.43 9.69", "Al 0.00 6.97 9.89", "Al 2.00 2.53 10.00", "Al 0.00 18.62 10.21", "Al 2.00 14.16 10.45", "Al 0.00 9.68 10.69", "Al 2.00 5.23 10.85", "Al 0.00 0.77 10.95", "Al 2.00 16.88 11.20", "Al 0.00 12.42 11.42", "Al 2.00 7.94 11.68", "Al 0.00 3.49 11.77", "Al 2.00 19.58 11.95", "Al 0.00 15.13 12.21", "Al 2.00 10.65 12.42", "Al 0.00 6.21 12.60", "Al 2.00 1.76 12.66", "Al 0.00 17.85 12.97", "Al 2.00 13.39 13.19", "Al 0.00 8.88 13.45", "Al 2.00 4.44 13.58", "Al 0.00 20.55 13.65", "Al 2.00 16.14 13.93", "Al 0.00 11.66 14.09", "Al 2.00 7.15 14.49", "Al 0.00 2.71 14.52", "Al 2.00 18.80 14.72", "Al 0.00 14.39 14.95", "Al 2.00 9.80 15.15", "Al 2.00 0.98 15.24", "Al 0.00 5.37 15.24", "Al 0.00 17.15 15.80", "Al 2.00 12.67 15.94", "Al 0.00 19.82 16.42", "Al 2.00 3.47 16.50", "Al 0.00 7.90 16.54", "Al 2.00 15.39 16.56", "Al 0.00 10.88 16.61", "Al 2.00 0.60 17.75", "Al 0.00 5.11 17.80", "Al 2.00 18.18 17.81", "Al 0.00 13.75 17.85", "Al 2.00 9.54 17.94", "Al 0.00 2.39 18.41", "Al 2.00 6.87 18.55", "Al 2.00 15.65 19.12", "Al 0.00 11.26 19.12", "Al 0.00 20.08 19.21", "Al 2.00 4.10 19.41", "Al 0.00 8.52 19.63", "Al 2.00 12.99 19.84", "Al 0.00 17.43 19.87", "Al 2.00 1.38 20.26", "Al 0.00 5.86 20.43", "Al 2.00 10.27 20.70", "Al 0.00 14.72 20.78", "Al 2.00 19.16 20.91", "Al 0.00 3.11 21.17", "Al 2.00 7.56 21.39", "Al 0.00 12.04 21.70", "Al 2.00 16.49 21.76", "Al 0.00 0.37 21.94", "Al 2.00 4.85 22.15", "Al 0.00 9.30 22.41", "Al 2.00 13.78 22.58", "Al 0.00 18.22 22.68", "Al 2.00 2.14 22.93", "Al 0.00 6.59 23.15", "Al 2.00 11.05 23.40", "Al 0.00 15.52 23.51", "Al 2.00 19.96 23.66", "Al 0.00 3.88 23.91", "Al 2.00 8.34 24.14", "Al 0.00 12.81 24.36", "Al 2.00 17.25 24.46", "Al 0.00 1.15 24.66", "Al 2.00 5.63 24.90", "Al 0.00 10.09 25.14", "Al 2.00 14.55 25.29", "Al 0.00 19.00 25.42", "Al 2.00 2.91 25.65", "Al 0.00 7.37 25.89", "Al 2.00 11.84 26.12", "Al 0.00 16.29 26.24", "Al 2.00 0.19 26.40", "Al 0.00 4.66 26.64", "Al 2.00 9.13 26.87", "Al 0.00 13.59 27.07", "Al 2.00 18.03 27.17", "Al 0.00 1.94 27.39", "Al 2.00 6.40 27.63", "Al 0.00 10.88 27.87", "Al 2.00 15.33 28.03", "Al 0.00 19.79 28.13", "Al 2.00 3.69 28.38", "Al 0.00 8.15 28.60", "Al 2.00 12.63 28.85", "Al 0.00 17.07 28.95", "Al 2.00 0.99 29.13", "Al 0.00 5.43 29.38", "Al 2.00 9.91 29.60", "Al 0.00 14.36 29.78", "Al 2.00 18.80 29.83", "Al 0.00 2.72 30.15", "Al 2.00 7.17 30.37", "Al 0.00 11.68 30.63", "Al 2.00 16.12 30.76", "Al 0.00 0.01 30.83", "Al 2.00 4.43 31.11", "Al 0.00 8.91 31.27", "Al 2.00 13.41 31.66", "Al 0.00 17.85 31.70", "Al 2.00 1.76 31.90", "Al 0.00 6.18 32.12", "Al 2.00 10.77 32.32", "Al 2.00 19.59 32.41", "Al 0.00 15.19 32.42", "Al 0.00 3.41 32.98", "Al 2.00 7.89 33.12", "Al 0.00 0.74 33.59", "Al 2.00 17.09 33.68", "Al 0.00 12.67 33.72", "Al 2.00 5.17 33.74", "Al 0.00 9.69 33.78"]}, "run_times": ["search for the boundary's low forms, on the learned potential NEP89 (in LAMMPS) and the learned potential PET-MAD, 2 runs: 568 to 656 s each on 16 vCPUs (AMD EPYC, Intel Xeon).", "r²SCAN relaxation of the bulk, in our DFT code (1 atoms): 8 s on 16 vCPUs (AMD EPYC).", "r²SCAN relaxation of one form of the boundary, with single points of it and of the perfect crystal, in our DFT code, 3 runs (166 to 172 atoms): 104 to 171 s each on 32 vCPUs (AMD EPYC).", "r²SCAN single points of the bicrystal and the perfect crystal, in our DFT code, 3 runs (166 to 172 atoms): 280 to 584 s each on 32 vCPUs (AMD EPYC 9755).", "search for the weakest cut, on the learned potential PET-MAD (172 atoms): 136 s on 16 vCPUs (AMD EPYC).", "r²SCAN relaxation and single point of the cleaved cell, in our DFT code, 2 runs (172 atoms): 433 to 540 s each on 32 vCPUs (AMD EPYC 9755, Intel Xeon).", "PBEsol relaxation of the bulk, in our DFT code (1 atoms): 8 s on 16 vCPUs (AMD EPYC).", "PBEsol single points of the bicrystal and the perfect crystal, in our DFT code (172 atoms): 314 s on 32 vCPUs (AMD EPYC 9755).", "PBEsol single point of the cleaved cell, in our DFT code (172 atoms): 299 s on 32 vCPUs (AMD EPYC 9755).", "RPBE relaxation of the bulk, in our DFT code (1 atoms): 9 s on 16 vCPUs (AMD EPYC).", "RPBE single points of the bicrystal and the perfect crystal, in our DFT code (172 atoms): 301 s on 32 vCPUs (AMD EPYC 9755).", "RPBE single point of the cleaved cell, in our DFT code (172 atoms): 301 s on 32 vCPUs (AMD EPYC 9755).", "search for the perfect crystal's weakest flat cut, on the learned potential PET-MAD (73 atoms): 28 s on 8 vCPUs (AMD EPYC).", "r²SCAN relaxation and single point of the cleaved cell, in our DFT code (73 atoms): 173 s on 16 vCPUs (Intel Xeon)."]}